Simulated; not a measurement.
{"formula": "Au8SnSb6", "space_group": "P-1", "property": "Mössbauer parameters", "of": {"nucleus": "121Sb"}, "method": {"name": "r²SCAN", "program": "dft", "known_error": "In our tests its isomer shifts missed 16 measured ones by 0.5 mm/s on average, and its quadrupole couplings missed 83 measured ones of various elements, three of them Sb's, by 10% in the median."}, "notes": ["The parameters are for atoms at rest. Velocities are for the γ ray of 37.13 keV. The coupling is eQVzz, for the ground level's tabulated quadrupole moment Q of −543 mb (Stone, IAEA, INDC(NDS)-0833, 2021). A site's number counts its element's sites in the structure's order.", "The isomer shift is against InSb, from the density at the nucleus by a straight line that is fitted to the measured shifts of 16 sites. In our tests that line put InSb itself at +0.47 mm/s, and not at zero. How well it ranks similar crystals hasn't been tested.", "Spin–orbit coupling is left out, which can move the gradients at and beside Au, Sn and Sb. In our tests it moved some heavy elements' by next to nothing, and Bi's in Bi₂Se₃ by over half."], "caution": "Some of these results are doubtful; see the notes after them.", "structure": {"cell": {"a": 4.418, "b": 9.123, "c": 9.572, "alpha": 107.35, "beta": 94.8, "gamma": 93.99}, "sites": [["Au", "2i", 0.0929, 0.707, 0.6911], ["Au", "2i", 0.439, 0.9911, 0.7965], ["Au", "2i", 0.3866, 0.7714, 0.3325], ["Au", "2i", 0.4621, 0.2554, 0.0586], ["Sn", "1a", 0, 0, 0], ["Sb", "2i", 0.0463, 0.6631, 0.0665], ["Sb", "2i", 0.1993, 0.0906, 0.4285], ["Sb", "2i", 0.4244, 0.4781, 0.3432]], "relaxed_in": "r²SCAN", "starting_structure": "a calculated one from the Alexandria database"}, "values": {"sites": {"Sb1": {"isomer_shift_mm_per_s": -1.6, "quadrupole_coupling_mm_per_s": -4.62, "Vzz_1e21_V_per_m2": 10.5, "asymmetry": 0.63, "Vzz_axis": "at 65° to its shortest bond (to Au)"}, "Sb2": {"isomer_shift_mm_per_s": -2.12, "quadrupole_coupling_mm_per_s": 2.47, "Vzz_1e21_V_per_m2": -5.63, "asymmetry": 0.33, "Vzz_axis": "towards a neighbouring Au"}, "Sb3": {"isomer_shift_mm_per_s": -1.37, "quadrupole_coupling_mm_per_s": 4.01, "Vzz_1e21_V_per_m2": -9.14, "asymmetry": 0.72, "Vzz_axis": "towards a neighbouring Au"}}, "mean_isomer_shift_mm_per_s": -1.7}, "ground_state": {"method": "r²SCAN", "program": "dft", "energy_above_hull_meV_per_atom": 78, "magnetic_order": "none"}, "notes_on_the_results": {"notes": ["At Sb2, a coarser mesh of k-points changes the quadrupole coupling by 0.15 mm/s.", "By Löwdin's projections, Sb1's valence shell holds 1.78 s and 3.42 p electrons, of which the p orbital along the axis of Vzz holds 1.00 electrons, and the two across it 1.21 each on average; Sb2's valence shell holds 1.82 s and 3.37 p electrons, of which the p orbital along the axis of Vzz holds 1.17 electrons, and the two across it 1.10 each on average; Sb3's valence shell holds 1.80 s and 3.41 p electrons, of which the p orbital along the axis of Vzz holds 1.20 electrons, and the two across it 1.10 each on average. These counts move charge from anions to cations, so they compare only between sites with like neighbours, and to about 0.03 electron. In our tests such counts followed large changes of a gradient, but not always those of about 10%. In a few test crystals an s electron was worth about −19 mm/s of shift, and a p electron +1.", "The remaining notes are on the crystal's structure and ground state.", "The crystal's relaxation moved far from the starting structure.", "Started from a learned potential's guess instead, DFT relaxes the crystal into another form, with space group P-1 and 23.69 Å³ per atom, which is 5 meV per atom lower, and which the energy above the hull doesn't count."]}, "run_times": {"this_property": ["r²SCAN single point with electric field gradients, 2 runs (15 atoms): 57 s (275 k-points) and 2.6 min (576 k-points) on 16 vCPUs (Intel Xeon).", "r²SCAN single point (15 atoms, 275 k-points): 2.6 min on 16 vCPUs (Intel Xeon).", "Together these used 1.7 vCPU-hours."]}}